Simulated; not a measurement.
{"formula": "Cr3CP", "space_group": "Cmcm", "property": "orbital make-up of the electronic states", "method": {"name": "r²SCAN, with Löwdin's projections of the states", "program": "our DFT code", "known_error": "In our tests on 61 crystals, our DFT code and VASP agreed within 0.05 eV on a centre and 1 point on a share nine times in ten, but another choice of orbitals often changes a share by 10 to 60% of itself, and typically moves a centre by 0.1 eV, or by 0.3 for an early metal's d and 0.7 for a metal's p."}, "notes": ["Our DFT code projects the states on free atoms' orbitals, made orthogonal by Löwdin's method, and our own script averages over energy, so counts and shares are approximate.", "A shell's centre is the mean energy of the middle 80% of its filled states, over all its element's atoms, and its marks are the means around their 10% and 90% points. Its count includes its share of the bonds, so a formally empty shell has one too.", "Energies are from the Fermi level, and states are counted down to −17 eV. A shell may have gaps between its marks, so its centre is a mean and needn't be a level. Weight in a distant band can pull a mark far out, and the centre too.", "Densities of states are of both spins, and are converged to about 5%, except beside narrow peaks and in dips. Those at the Fermi level are averaged over about 0.1 eV, so beside a steep edge they take in its tail.", "The rest of the states lies in shells that aren't named, such as most elements' outer s, or in no orbital, as between the atoms. Most metals' empty p shells aren't projected on, so their neighbours' counts and shares take in part of that weight.", "The remaining notes are on the crystal's structure and ground state.", "r²SCAN puts the magnetic metals Cr, Fe and Co too low in energy beside many of their compounds, so one that has been made can seem unstable, most of all where that element is among its competing phases.", "r²SCAN can give a metal moments that are too large, or that the real one lacks, and can choose the wrong order."], "caution": "The crystal's structure or ground state is in some doubt; see the notes after the results.", "values": {"filled_shells": {"Cr 3d": {"electrons_per_atom": 5.1, "centre_eV": -2.64, "lower_mark_eV": -6.3, "upper_mark_eV": -0.6}, "C 2p": {"electrons_per_atom": 3.3, "centre_eV": -4.55, "lower_mark_eV": -6.4, "upper_mark_eV": -2.2}, "P 3p": {"electrons_per_atom": 3.7, "centre_eV": -4.93, "lower_mark_eV": -6.9, "upper_mark_eV": -2.0}}, "states_at_the_fermi_level_per_eV_per_atom": 0.23, "mean_states_per_eV_per_atom_in_ranges_from_the_fermi_level": {"−1.5 to 0 eV": 0.69, "−0.3 to 0 eV": 0.41, "0 to 0.3 eV": 0.26, "0 to 1.5 eV": 0.7}, "shares_at_the_fermi_level_percent": {"Cr 3d": 86, "P 3p": 5, "C 2p": 5, "the rest": 5}, "states_at_the_fermi_level_per_eV_per_atom_of_its_element": {"Cr 3d": 0.33, "C 2p": 0.053, "P 3p": 0.054}}, "structure": {"cell": {"a": 2.996, "b": 10.326, "c": 7.293}, "sites": [["Cr", "4c", 0, 0.0546, 0.25], ["Cr", "8f", 0, 0.3648, 0.0608], ["C", "4a", 0, 0, 0], ["P", "4c", 0, 0.7335, 0.25]], "relaxed_in": "r²SCAN", "starting_structure": "a calculated one from the Materials Project"}, "ground_state": {"method": "r²SCAN", "program": "our DFT code", "energy_above_hull_meV_per_atom": 9, "magnetic_order": "antiferromagnetic"}, "notes_on_the_results": {"notes": ["Within 1.5 eV of the Fermi level the density of states, per eV and atom and averaged over about 0.1 eV, is highest (1.08) at +0.70 eV. Within 1.5 eV of the Fermi level it is lowest (0.20) at +0.10 eV.", "The remaining notes are on the crystal's structure and ground state.", "In its magnetic order, a distortion strains the crystal by up to 0.8% and shifts atoms by up to 0.04 Å, which is averaged out in the structure that is given."]}, "run_times": {"this_property": ["Our DFT code, r²SCAN single point with density of states (20 atoms, 210 k-points, 1,404-point k-mesh for the density of states, spin-polarised): 3.6 min on 16 vCPUs (AMD EPYC)."]}}